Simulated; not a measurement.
{"reaction": "[RuF₃(OH)₂(H₂O)]⁻ + H⁺ + e⁻ ⇌ [RuF₃(OH)(H₂O)₂]⁻", "what": "Reduction of Ru(IV) with 3 × fluoride, at a net charge of −1, to Ru(III), with a proton for each electron", "ligand": {"name": "fluoride", "as_a_neutral_molecule": "HF", "SMILES_without_its_movable_protons,_and_with_its_donors_numbered": "[F-:1]"}, "about": "An equilibrium in water at 25 °C and infinite dilution, of the sort that decides what wet etches, cleans and polishes dissolve and keep in solution. A complex here has one central atom, and is given in its lowest form found, with whatever number of bound waters that has. Ions and ligands are crossed to fill series, so many of these species would really precipitate, polymerise or react further, or form too slowly to be seen, and none of that is considered.", "series": ["Reduction of M(IV) with 3 × fluoride, at a net charge of −1, to M(III), with a proton for each electron", "Reduction of Ru(IV) with 3 × L, at a net charge of −1, to Ru(III), with a proton for each electron", "Reduction of Ru(IV) with n × fluoride, at a net charge of −1, to Ru(III), with a proton for each electron", "Reduction of Ru(IV) with 3 × fluoride, at a net charge of q, to Ru(III), with a proton for each electron"], "method": {"solvent": "There are two models of the water, both inside a continuum. The fuller one gives each solute 12 explicit outer waters, beyond any that are bound to its centre. The other has no outer waters. The continuum has no hydrogen bonds, and hydrates small or highly charged ions too weakly, so without outer waters a reaction that neutralises charge is often too favourable by many powers of ten.", "structures": "The learned potential OrbMol-v2, with a cheap continuum and corrections from DFT, searched the number of bound waters, the donors, the protons' places, the shape and the conformation. The lowest forms were then relaxed in B3LYP-D4 by PySCF, in C-PCM water with SMD's radii, with def2-SVP on H to F, def2-TZVP on heavier atoms (less the main groups' f functions), and diffuse functions on N, chalcogens and halogens. They were ranked by their free energy in ωB97M-V, the main method, less 8 kJ/mol for each bound water, which is our estimate of its gain from outer waters. The lowest was given outer waters, as were any close second and any likely form with one or two more bound waters, which may last only among outer ones. The lowest of those was then taken, by that method and the potential's vibrations, or by DFT's own where those were in doubt. It's used in every method. The model with no outer waters uses the form from which that cluster was begun, which needn't be its own lowest. Except under its clusters, a species is described below as it is with no outer waters.", "outer_waters": "The learned potential searched about 250 arrangements of the outer waters on that form, and B3LYP-D4 relaxed the whole of the likeliest cluster in which the solute keeps its protons and ligands. Its vibrations are from one-sided differences of DFT's forces, less the potential's estimate of their anharmonic error. A solute X has the chemical potential of X(H₂O)₁₂, less that of (H₂O)₁₂ at a twelfth of the liquid's concentration. One minimum so stands for the liquid's many arrangements. Bound waters may come off as it relaxes, which leaves more than 12 outer ones, and those further ones are subtracted at water's own chemical potential. The solute's conformation isn't searched again among the waters, so it may keep an inner hydrogen bond that they would really open. A free ligand, or an ion with only water's ligands, usually has the mean of two or three independent searches. Any CCSD(T) value with outer waters is ωB97M-V's, plus what CCSD(T) changes in the reaction without them, in which each proton is for this counted as H₃O⁺ less H₂O. There is none if a species has another form among the waters.", "free_energies": "All methods share the terms for nuclear motion: a rigid rotor with B3LYP-D4's unscaled harmonic vibrations, from differences of its forces, with Grimme's free-rotor entropy for modes under about 100 cm⁻¹. Small imaginary wavenumbers, which waters' nearly free turns often give, count as real. The terms include the spin's multiplicity and the symmetry number, which for a complex and its clusters is that of its donors on the nearest ideal polyhedron, halved if it's chiral and its ligand isn't. A linear complex has the whole molecule's, if that is larger. Other forms, conformers and orbital degeneracy aren't counted. Solutes are at 1 mol/L, and water is the pure liquid.", "stand_ins": "So it searched again, with a closed-shell element standing in for the centre, for the forms and outer waters of [RuF₃(OH)₂(H₂O)]⁻, and for the forms and outer waters of [RuF₃(OH)(H₂O)₂]⁻. DFT relaxed both results with the real element, and the second was taken if it was clearly lower or a new form.", "energies": "Final energies are single points by PySCF, in the def2-TZVPD basis with density fitting, in SMD's continuum of water at 25 °C, with SMD18's radii for Br and I and at least 2 Å for each metal. Elements past Kr have def2's scalar-relativistic core potentials, and there is no other relativity, no spin–orbit coupling and no counterpoise correction. The second continuum is C-PCM, with 1.2 times the van der Waals radii (1.32 Å for H, and at least 2.4 Å for metals) and no surface tensions. The values in a vacuum are on the same structures. There most ions with two or more negative charges don't bind their last electrons, which only the basis holds in. Open shells are unrestricted. Several fillings of the centre's open shell were tried where its levels lie close.", "water": "With outer waters, a water molecule's chemical potential is the step from (H₂O)₁₂ to (H₂O)₁₃, by the means of about 16 searches of each. Without them, it's that of one molecule in the continuum, at 55.34 mol/L.", "electrons": "The electron is at the standard hydrogen electrode, with H₂ gas at 1 bar calculated in the same method.", "properties": "Charges, spins and Wiberg's bond orders are of ωB97M-V's orbitals in SMD, in intrinsic atomic orbitals that are built on the free atoms' Hartree–Fock orbitals. The frontier levels are that calculation's too, where the lowest empty one is often a diffuse state, and the dipole is about the centre of mass.", "tests": "Of 464 species that were searched again with twice the starts, 13 came out over 14 kJ/mol lower with outer waters, which is 2.5 powers of ten in a constant, and 13 as much higher. The largest fall was 25 kJ/mol. Of 925 searches of outer waters on ions that had several, 1 ended over 25 kJ/mol above their middle one, or the lower of two. Such a stray is left out, but wouldn't be noticed in a complex with a ligand, which nearly always has only one. In 189 reactions with no outer waters, ωB97M-V/def2-QZVPPD was 2.9 kJ/mol from the main method on average (4.2% of their free energies' mean size). In 189 reactions with no outer waters, ωB97M-V by Psi4 was 0.9 kJ/mol from the main method on average (1.3% of their free energies' mean size).", "runs": "The runs below include those on rival forms, whose warnings needn't apply to the forms that are used."}, "results": [{"model": "with 12 outer waters", "equation": "[RuF₃(OH)₂(H₂O)]⁻ + H⁺ + e⁻ ⇌ [RuF₃(OH)(H₂O)₂]⁻", "known_error": "Against 76 potentials that were measured, or follow from measured constants, ωB97M-V's values with 12 outer waters were 0.20 V off on average (34% of their mean size), with a mean error of +0.12. The other methods' average misses were: PBE0-D3(BJ) 0.19, r²SCAN-D4 0.31, CCSD(T) 0.08 (on 12). Between like-charged cases that differ only in the ion or the ligand, the 104 changes were off by 35% of their measured mean size, and 96% of the 83 of 0.2 V or more had the right sign. Within one oxidation state, the 46 changes were off by 14% of their measured mean size, and 100% of the 35 of 0.2 V or more had the right sign. The check of ωB97M-V, whose marks were 0.3 V, 50% and 85%, was passed. For the 6 with this case's charges, the mean error was +0.17, with a standard deviation of 0.39. Too few have this ion or this ligand to give an error for those.", "scatter": "Independent searches of one solute's outer waters scatter by about 6 kJ/mol, which here is a standard deviation of about 0.08 in the value.", "standard potential against the hydrogen electrode, in V": {"ωB97M-V": 0.98, "PBE0-D3(BJ)": 0.69, "r²SCAN-D4": 0.22}, "agreement": "The 3 methods agree in sign, and span 0.76, or 78% of ωB97M-V's value. They share the structures and the model of the water, whose errors aren't in that spread."}, {"model": "with no outer waters", "equation": "[RuF₃(OH)₂(H₂O)]⁻ + H⁺ + e⁻ ⇌ [RuF₃(OH)(H₂O)₂]⁻", "known_error": "Against 76 potentials that were measured, or follow from measured constants, ωB97M-V's values with no outer waters were 0.47 V off on average (83% of their mean size), with a mean error of +0.43. The other methods' average misses were: PBE0-D3(BJ) 0.36, r²SCAN-D4 0.27, LC-ωPBE-D3(BJ) 0.44, CCSD(T) 0.29 (on 12). Between like-charged cases that differ only in the ion or the ligand, the 104 changes were off by 29% of their measured mean size, and 99% of the 83 of 0.2 V or more had the right sign. Within one oxidation state, the 46 changes were off by 18% of their measured mean size, and 100% of the 35 of 0.2 V or more had the right sign. The check of ωB97M-V, whose marks were 0.3 V, 50% and 85%, was missed. For the 6 with this case's charges, the mean error was +0.29, with a standard deviation of 0.45. Too few have this ion or this ligand to give an error for those.", "standard potential against the hydrogen electrode, in V": {"ωB97M-V": 0.68, "PBE0-D3(BJ)": 0.33, "r²SCAN-D4": -0.13, "LC-ωPBE-D3(BJ)": 0.55}, "agreement": "The 4 methods differ in sign, and span 0.81, or 119% of ωB97M-V's value. They share the structures and the model of the water, whose errors aren't in that spread.", "in_another_continuum": {"ωB97M-V in C-PCM": 0.64}}], "change_per_unit_of_pH_V": -0.059, "free_energy's_parts_kJ_per_mol, with H₂ as the reductant": {"ωB97M-V energy in a vacuum": -55.7, "ωB97M-V SMD solvation": -36.7, "B3LYP-D4 nuclear motion, with spin and symmetry": 27.1, "total with no outer waters": -65.3, "ωB97M-V change to the model with outer waters": -29.3, "total with 12 outer waters": -94.7}, "species": [{"species": "[RuF₃(OH)₂(H₂O)]⁻", "spin": "triplet", "spins_tried": ["triplet", "singlet"], "ωB97M-V_⟨S²⟩": 2.009, "coordination_number": 6, "shape": "octahedral", "opposite_each_other": ["F and F", "F and OH", "H₂O and OH"], "bonds_to_the_centre": [{"donor": "F", "B3LYP-D4_lengths_Å": [1.921, 1.923, 2.007], "ωB97M-V_bond_orders": [0.52, 0.52, 0.37]}, {"donor": "OH", "B3LYP-D4_lengths_Å": [1.918, 1.945], "ωB97M-V_bond_orders": [0.75, 0.67]}, {"donor": "H₂O", "B3LYP-D4_lengths_Å": [2.142], "ωB97M-V_bond_orders": [0.25]}], "ωB97M-V_charges_e": {"Ru": 1.78, "F, on average": -0.66, "OH, on average": -0.49, "H₂O": 0.17}, "ωB97M-V_spin_on_the_centre": 1.64, "most_positive_proton": {"on": "O", "ωB97M-V_charge_e": 0.442, "B3LYP-D4_bond_length_Å": 0.973}, "ωB97M-V_levels_eV": {"highest filled": -9.381, "lowest empty": -0.73}, "ωB97M-V_dipole_D": 7.1, "ωB97M-V_SMD_solvation_energy_kJ_per_mol": -342.2, "B3LYP-D4_zero_point_energy_kJ_per_mol": 152.9, "symmetry_number": 1, "searched": {"relaxations by the learned potential": 704, "constitutions ranked by DFT": 30, "forms that DFT began to relax": 39}, "other_forms": [{"form": "[RuF₃(OH)₂(H₂O)]⁻", "spin": "singlet", "shape": "octahedral", "donors": {"F": 3, "OH": 2, "H₂O": 1}, "free_energy_above_it_with_no_outer_waters_kJ_per_mol": {"ωB97M-V": 52.4, "PBE0-D3(BJ)": 66.0, "r²SCAN-D4": 68.2, "LC-ωPBE-D3(BJ)": 68.9}}], "B3LYP-D4_harmonic_wavenumbers_cm⁻¹": "122 156 169 199 207 221 229 247 265 284 291 344 358 451 501 506 524 577 616 709 919 1080 1578 3725 3734 3743 3801", "B3LYP-D4_atoms_Å": "Ru 0.000 0.000 0.000; F 0.499 0.967 1.686; F -0.582 1.680 -0.732; F 0.444 -1.653 0.873; O -0.589 -0.949 -1.592; O -1.978 -0.262 0.779; O 1.797 0.253 -0.622; H 0.110 -1.028 -2.262; H -2.270 0.419 1.409; H -2.680 -0.334 0.109; H 1.936 -0.156 -1.494", "its_clusters_with_outer_waters": [{"hydrogen_bonds_given_to_the_outer_waters": 4, "hydrogen_bonds_taken_from_them": 7, "ωB97M-V_charge_on_them_e": -0.15, "B3LYP-D4_bonds_to_the_centre_Å": {"F": [1.929, 1.946, 2.001], "OH": [1.927, 1.951], "H₂O": [2.079]}, "ωB97M-V_chemical_potential_less_that_with_no_outer_waters_kJ_per_mol": -25.9}], "the_first_cluster's_B3LYP-D4_atoms_Å": "Ru 0.000 0.000 0.000; F 0.584 0.274 1.894; F 0.663 1.791 -0.374; F -0.738 -1.718 0.476; O -0.600 -0.248 -1.840; O -1.828 0.862 0.489; O 1.731 -0.768 -0.356; H 0.125 -0.594 -2.397; H -2.321 0.438 1.256; H -2.488 1.019 -0.248; H 1.954 -0.753 -1.313; O -3.048 -1.384 -2.147; H -3.164 -1.634 -3.076; H -2.111 -1.066 -2.079; O 1.917 -0.481 -3.137; H 2.503 -0.809 -3.835; H 1.873 0.502 -3.238; O -0.849 -0.471 4.009; H -0.530 -1.380 4.212; H -0.279 -0.176 3.261; O 0.580 -3.715 1.793; H 0.034 -3.058 1.313; H 1.497 -3.392 1.639; O -3.087 -0.235 2.537; H -2.320 -0.413 3.148; H -3.424 -1.109 2.289; O -1.406 1.899 -3.263; H -1.137 1.073 -2.777; H -1.712 1.610 -4.135; O 2.976 -2.392 1.343; H 3.757 -2.779 0.920; H 2.577 -1.766 0.676; O -3.608 1.238 -1.464; H -3.045 1.688 -2.124; H -3.609 0.300 -1.770; O 2.863 -1.748 4.078; H 2.959 -1.934 3.120; H 2.013 -2.175 4.313; O 0.302 -2.967 4.377; H 0.021 -3.695 4.951; H 0.345 -3.338 3.455; O -1.112 3.821 -1.165; H -0.505 3.192 -0.730; H -1.350 3.347 -1.984; O 1.465 2.227 -3.005; H 0.540 2.260 -3.324; H 1.347 2.159 -2.036"}, {"species": "[RuF₃(OH)(H₂O)₂]⁻", "spin": "doublet", "spins_tried": ["doublet", "quartet"], "ωB97M-V_⟨S²⟩": 0.752, "coordination_number": 6, "shape": "octahedral", "opposite_each_other": ["F and F", "F and OH", "H₂O and H₂O"], "bonds_to_the_centre": [{"donor": "F", "B3LYP-D4_lengths_Å": [2.002, 2.002, 2.031], "ωB97M-V_bond_orders": [0.41, 0.41, 0.36]}, {"donor": "OH", "B3LYP-D4_lengths_Å": [1.977], "ωB97M-V_bond_orders": [0.6]}, {"donor": "H₂O", "B3LYP-D4_lengths_Å": [2.119, 2.122], "ωB97M-V_bond_orders": [0.3, 0.3]}], "ωB97M-V_charges_e": {"Ru": 1.44, "F, on average": -0.73, "OH": -0.59, "H₂O, on average": 0.18}, "ωB97M-V_spin_on_the_centre": 0.88, "most_positive_proton": {"on": "O", "ωB97M-V_charge_e": 0.435, "B3LYP-D4_bond_length_Å": 0.973}, "ωB97M-V_levels_eV": {"highest filled": -8.248, "lowest empty": 0.661}, "ωB97M-V_dipole_D": 2.72, "ωB97M-V_SMD_solvation_energy_kJ_per_mol": -378.9, "B3LYP-D4_zero_point_energy_kJ_per_mol": 180.5, "symmetry_number": 2, "searched": {"relaxations by the learned potential": 1408, "constitutions ranked by DFT": 45, "forms that DFT began to relax": 53}, "other_forms": [{"form": "[RuF₃(OH)]⁻", "spin": "quartet", "shape": "square planar", "donors": {"F": 3, "OH": 1}, "free_energy_above_it_with_no_outer_waters_kJ_per_mol": {"ωB97M-V": 22.2, "PBE0-D3(BJ)": -11.4, "r²SCAN-D4": -24.1, "LC-ωPBE-D3(BJ)": 1.5}}], "B3LYP-D4_harmonic_wavenumbers_cm⁻¹": "32 97 126 128 159 168 189 207 217 224 231 307 389 403 420 450 459 540 584 607 668 728 891 1594 1597 3712 3716 3766 3782 3784", "B3LYP-D4_atoms_Å": "Ru 0.000 0.000 0.000; F 1.305 -0.752 -1.320; F -1.334 0.807 1.257; F -0.472 1.446 -1.346; O 0.496 -1.371 1.335; O -1.484 -1.261 -0.835; O 1.495 1.255 0.833; H 1.099 1.957 1.379; H -0.021 -2.181 1.201; H -1.088 -1.882 -1.472; H 2.078 0.766 1.440; H -2.142 -0.760 -1.348", "its_clusters_with_outer_waters": [{"hydrogen_bonds_given_to_the_outer_waters": 5, "hydrogen_bonds_taken_from_them": 8, "ωB97M-V_charge_on_them_e": -0.19, "B3LYP-D4_bonds_to_the_centre_Å": {"F": [1.991, 2.027, 2.053], "OH": [1.975], "H₂O": [2.112, 2.118]}, "ωB97M-V_chemical_potential_less_that_with_no_outer_waters_kJ_per_mol": -55.2}], "the_first_cluster's_B3LYP-D4_atoms_Å": "Ru 0.000 0.000 0.000; F 1.425 -0.847 -1.166; F -1.411 0.929 1.055; F 0.015 1.587 -1.304; O 0.037 -1.490 1.295; O -1.456 -0.998 -1.171; O 1.402 1.036 1.192; H 1.287 0.748 2.132; H -0.733 -2.079 1.189; H -1.060 -1.251 -2.047; H 2.365 0.885 0.978; H -2.276 -0.447 -1.370; O -1.310 3.790 -0.725; H -0.857 4.522 -1.170; H -0.752 2.992 -0.904; O 0.011 -1.413 -3.401; H 0.725 -1.262 -2.744; H -0.211 -0.508 -3.721; O -2.524 -2.757 0.640; H -2.803 -3.646 0.373; H -2.211 -2.313 -0.180; O 4.005 0.655 0.671; H 4.008 -0.306 0.427; H 4.525 0.716 1.487; O 3.604 -1.913 -0.140; H 2.809 -1.560 -0.609; H 3.213 -2.350 0.658; O 0.649 -0.156 3.538; H 1.338 -0.635 4.023; H 0.336 -0.788 2.837; O -3.598 2.972 -1.972; H -2.770 3.325 -1.556; H -3.499 3.153 -2.919; O 5.021 -3.702 -1.675; H 4.525 -3.051 -1.120; H 5.944 -3.413 -1.626; O -0.727 1.246 -3.822; H -0.488 1.412 -2.877; H -1.696 1.280 -3.839; O -3.731 0.270 -1.491; H -3.951 0.166 -0.538; H -3.677 1.245 -1.651; O -3.782 -0.263 1.260; H -3.538 -1.205 1.156; H -2.908 0.197 1.259; O 2.186 -2.960 1.948; H 1.380 -2.417 1.718; H 2.456 -2.645 2.824"}], "run_times": ["a search by a learned potential (OrbMol-v2, with a cheap continuum), with single points and forces by B3LYP-D4 in C-PCM water in PySCF, 6 runs (11 to 15 atoms): 157 to 343 s each on 8 vCPUs (AMD EPYC, Intel Xeon).", "relaxation of the likeliest forms by B3LYP-D4 in C-PCM water, in PySCF, 11 runs (9 to 15 atoms): 279 to 1,009 s each on 8 vCPUs (AMD EPYC, Intel Xeon).", "a search by a learned potential (OrbMol-v2, with a cheap continuum and a closed-shell stand-in for the centre), with single points and forces by B3LYP-D4 in C-PCM water in PySCF, 4 runs (11 to 12 atoms): 172 to 241 s each on 8 vCPUs (AMD EPYC).", "a search by a learned potential (OrbMol-v2, with a cheap continuum), with single points by B3LYP-D4 in C-PCM water in PySCF, 3 runs (3 to 15 atoms): 18 to 132 s each on 8 vCPUs (AMD EPYC, Intel Xeon).", "relaxation of the likeliest forms by B3LYP-D4 in C-PCM water, in PySCF (3 atoms): 17 s on 4 vCPUs (AMD EPYC).", "vibrations by B3LYP-D4 in C-PCM water, in PySCF, 4 runs (2 to 11 atoms): 5 to 323 s each on 4 vCPUs (AMD EPYC, Intel Xeon).", "def2-TZVPD single points in PySCF, in four functionals in SMD water, and in ωB97M-V also in C-PCM and a vacuum, 23 runs (2 to 12 atoms): 5 to 403 s each on 4 vCPUs (AMD EPYC, Intel Xeon).", "vibrations by B3LYP-D4 in C-PCM water, in PySCF, 2 runs (11 to 12 atoms): 142 to 154 s each on 16 vCPUs (AMD EPYC).", "a search of outer waters by a learned potential (OrbMol-v2, with a cheap continuum), 2 runs (47 to 48 atoms): 544 to 699 s each on 32 vCPUs (AMD EPYC, Intel Xeon).", "relaxation with outer waters by B3LYP-D4 in C-PCM water, in PySCF, 4 runs (47 to 48 atoms): 973 to 1,628 s each on 16 vCPUs (AMD EPYC).", "a search of outer waters by a learned potential (OrbMol-v2, with a cheap continuum), with a closed-shell stand-in for the centre, 2 runs (47 to 48 atoms): 1,143 to 1,257 s each on 32 vCPUs (AMD EPYC).", "vibrations with outer waters by B3LYP-D4 in C-PCM water, in PySCF, 4 runs (47 to 48 atoms): 1,698 to 2,396 s each on 32 vCPUs (AMD EPYC).", "def2-TZVPD single points in PySCF, in three functionals in SMD water, 2 runs (47 to 48 atoms): 1,096 to 1,190 s each on 16 vCPUs (AMD EPYC).", "relaxation by B3LYP-D4 in C-PCM water, in PySCF (2 atoms): 17 s on 4 vCPUs (AMD EPYC)."]}